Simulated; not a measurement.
{"formula": "Zn2TiF8", "space_group": "C2/m", "property": "Seebeck coefficient against doping and temperature", "of": {"carriers": "holes"}, "method": {"name": "Boltzmann equation at a constant relaxation time, on r²SCAN's bands with spin–orbit coupling", "program": "The DFT code and BoltzTraP2 26.3.1", "known_error": "In our only tests with gaps over 1 eV in r²SCAN, on three oxides and TiCoSb, whose gaps reach 2.2 eV, it fell short of all 14 measured coefficients, typically by a third."}, "notes": ["BoltzTraP2 interpolated the bands from 345 k-points that symmetry leaves distinct, and misses further points near the edges by about 1 meV.", "Each mass is that of one parabolic band with as many holes and the same conductivity or Seebeck coefficient.", "While one sign of carrier conducts, the coefficient depends on how the relaxation time changes with energy, and not on its length. The second set of values has scattering in proportion to the density of states, which in doped crystals missed measurements by more, nearly always falling short, and sometimes had the wrong sign.", "Doping only moves the Fermi level in the static crystal's bands, which is crude at 10²¹ per cm³. Phonon drag and polarons are left out, and whether the crystal can be so doped or so heated isn't calculated.", "The remaining notes are on the crystal's structure and ground state.", "The gap of a halide in r²SCAN is typically 25 to 35% too narrow, by our tests."], "caution": "Some of these results are doubtful; see the notes after them.", "structure": {"cell": {"a": 9.083, "b": 6.737, "c": 4.235, "beta": 92.5}, "sites": [["Zn", "4i", 0.3784, 0, 0.7343], ["Ti", "2a", 0, 0, 0], ["F", "4i", 0.164, 0, 0.7459], ["F", "4i", 0.4006, 0, 0.2475], ["F", "8j", 0.0971, 0.1995, 0.2355]], "relaxed_in": "r²SCAN", "starting_structure": "a calculated one from the Alexandria database"}, "values": {"net_doping_per_cm3": [1e+18, 1e+19, 1e+20, 1e+21], "seebeck_coefficient_microvolt_per_K": {"300 K": [770, 571, 373, 175], "600 K": [828, 630, 432, 234], "900 K": [856, 658, 459, 260]}, "seebeck_coefficient_with_scattering_by_density_of_states_microvolt_per_K": {"300 K": [774, 576, 378, 184], "600 K": [836, 637, 439, 240], "900 K": [857, 659, 460, 260]}, "seebeck_coefficient_by_axis_microvolt_per_K": {"best conducting": {"300 K": [776, 578, 379, 184], "600 K": [838, 640, 442, 243], "900 K": [860, 662, 464, 263]}, "second": {"300 K": [751, 553, 354, 148], "600 K": [784, 585, 386, 184], "900 K": [811, 612, 414, 214]}, "third": {"300 K": [768, 573, 377, 198], "600 K": [1080, 886, 690, 498], "900 K": [1106, 909, 710, 505]}}, "conductivity_over_relaxation_time_1e18_per_ohm_m_s": {"300 K": [0.0078, 0.078, 0.78, 7.4], "600 K": [0.0071, 0.071, 0.7, 6.9], "900 K": [0.0066, 0.066, 0.66, 6.5]}, "conductivity_over_relaxation_time_by_axis_1e18_per_ohm_m_s": {"best conducting": {"300 K": [0.017, 0.17, 1.7, 17], "600 K": [0.017, 0.17, 1.7, 17], "900 K": [0.016, 0.16, 1.6, 16]}, "second": {"300 K": [0.006, 0.06, 0.59, 5.4], "600 K": [0.0042, 0.042, 0.41, 3.7], "900 K": [0.0031, 0.031, 0.31, 2.9]}, "third": {"300 K": [3.5e-05, 0.00035, 0.0034, 0.031], "600 K": [8.5e-05, 0.00086, 0.0087, 0.099], "900 K": [0.00028, 0.0028, 0.028, 0.32]}}, "fermi_level_below_the_valence_band_top_eV": {"300 K": [-0.18, -0.12, -0.06, 0.01], "600 K": [-0.4, -0.28, -0.16, -0.03], "900 K": [-0.63, -0.45, -0.27, -0.08]}, "conductivity_mass_in_electron_masses": {"300 K": [3.6, 3.6, 3.6, 3.8], "600 K": [4.0, 4.0, 4.0, 4.1], "900 K": [4.2, 4.2, 4.3, 4.3]}, "seebeck_mass_in_electron_masses": {"300 K": [8.5, 8.5, 8.4, 7.7], "600 K": [6.7, 6.7, 6.7, 6.4], "900 K": [5.5, 5.5, 5.5, 5.3]}, "highest_power_factor_over_relaxation_time_1e10_W_per_m_K2_s": {"300 K": 23, "600 K": 38, "900 K": 44}, "doping_at_that_power_factor_per_cm3": {"300 K": 1e+21, "600 K": 1e+21, "900 K": 1e+21}, "seebeck_coefficient_at_that_power_factor_microvolt_per_K": {"300 K": 178, "600 K": 234, "900 K": 260}, "gap_of_these_bands_eV": 3.96}, "ground_state": {"method": "r²SCAN", "program": "dft", "energy_above_hull_meV_per_atom": 59, "magnetic_order": "none"}, "notes_on_the_results": {"notes": ["The bands have a gap of 3.96 eV, against a gap of 3.97 eV without spin–orbit coupling.", "Within 0.3 eV of their top, the valence bands have maxima at a point near k = (0.61, 0.06, 0.43) (2 valleys) and at a point near k = (0, 0.44, 0.5) (2 valleys, 0.09 eV lower). Here k is in the reciprocal axes of the conventional cell. Valleys with a barrier of under 15 meV between them count as one.", "The values without an axis are for grains of all orientations side by side. In so low a symmetry the axes are the conductivity's principal ones, which are found anew at each doping and temperature. It can conduct under 5% as well along the third as it does at best, so the coefficient there is of little use.", "The highest power factor is sought among the dopings of 10¹⁷ to 10²¹ per cm³ that give the coefficient the carriers' own sign, and leave the Fermi level within 0.5 eV of the gap. At 600 and 900 K it is still rising at one of those limits."]}, "run_times": {"this_property": ["r²SCAN+SOC single point with band energies, 3 runs (11 atoms, 80 k-points): from 14 s (bands at 86 k-points) to 50 s (bands at 241 k-points) on 16 vCPUs (Intel Xeon), summing to 78 s.", "BoltzTraP2, band interpolation and Boltzmann transport (11 atoms, 10 bands, 345 irreducible k-points): 10 s on 4 vCPUs (Intel Xeon).", "BoltzTraP2, band interpolation and search for valleys (11 atoms, 10 bands, 345 irreducible k-points): 5 s on 4 vCPUs (Intel Xeon).", "Together these used 22 vCPU-minutes."]}}